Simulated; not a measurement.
{"material": "monolayer PbI₂ on Y(0001)", "family": "contacts to monolayer semiconductors", "design": {"channel": "PbI2", "contact": "Y", "face": null}, "system": "monolayer PbI₂ on Y(0001)", "channel": "PbI₂", "contact": "Y", "contact_structure": "hcp", "contact_face": "(0001)", "method": "One unstrained sheet on a slab of the contact, relaxed in r²SCAN+rVV10 by our DFT code, with 0.1 eV of Gaussian smearing, from a structure that the learned potential PET-MAD had chosen and relaxed. The Fermi level and the electrostatic potential are from r²SCAN+rVV10 single points in our DFT code. The work of separation is from r²SCAN+rVV10 single points on the whole and its two parts, in our DFT code. The free sheet's HSE06 band edges, from our DFT code, with spin–orbit shifts from HSE06 runs with and without the coupling in our DFT code, are placed by the electrostatic potential at the sheet's innermost atoms. The values are the cells' weighted mean. The check against measurements used spin–orbit shifts from r²SCAN+rVV10 in VASP, and wasn't repeated with the shifts that are used here.", "check_against_measurements": {"summary": "Against published spectra of 18 monolayers on clean conductors (such as those of Bruix et al.), hole barriers were 0.20 eV off (root mean square, and 0.64 at worst), and the change from one channel to another 0.13 eV off, while three monolayer transistors' electron barriers (Xing et al. and Liu et al.) were 0.16 to 0.63 eV under the calculated ones. The change from one contact to another is much less sure: in those spectra it was 0.23 eV off, no better than predicting no change (0.20), and in devices, mostly of thicker flakes that were calculated as one sheet, it was 0.34 eV off against 0.42, a gain that rests on one laboratory's series, with only 5 of 14 large calculated changes measured at half their size or more. One more measured contact gave no result, as its relaxation didn't settle. A later comparison, with one spectrum each of MoSSe, WSSe, PtTe₂, phosphorene, arsenene and PbI₂ (such as that of Sakano et al.), was worse: their hole barriers were 0.38 eV off (0.73 for phosphorene), and a change of channel 0.41 eV, against 0.73 for predicting none. Beyond those, only the dichalcogenides of Mo and W, PtSe₂, InSe and GaSe were compared. The other properties, the metallic compounds and most of the other contacts weren't.", "properties": {"electron barrier": {"bar": "missed, with an error of 0.23 eV in a change of contact in spectra, against 0.20 for predicting no change, though it met the bar in devices and, over all the spectra, for a change of channel", "least_change_taken_as_resolved": "0.45 eV"}, "hole barrier": {"bar": "missed, with an error of 0.23 eV in a change of contact in spectra, against 0.20 for predicting no change, though it met the bar in devices and, over all the spectra, for a change of channel", "least_change_taken_as_resolved": "0.45 eV"}}, "failed": {"a barrier's change between two contacts, against spectra": "an error in a change of 0.23 eV, against a bar of 0.40 and 0.20 for predicting no change, though it beat that against devices"}}, "limits": "This is an ideal, clean and static contact to an undoped sheet, unlike a metal that is evaporated straight onto one. The free sheet's edges are moved rigidly, which leaves out the contact's screening of the gap and the mixing of their states. Barriers read from transistors can be far lower. Only pure Fe, Co and Ni have spin, and no charge density wave is looked for, though a contact's free top layer can relax into one. The sheet can shift one thin slab's work function by up to about 0.3 eV.", "caution": "Some of these results are doubtful; see the notes after them.", "definitions": "The electron barrier is the sheet's conduction edge less the Fermi level, and the hole barrier the Fermi level less its valence edge. The spacing is between the two facing planes of atoms. The work of separation parts the two without letting either relax.", "free_sheet": {"structure": "1T", "lattice_A": [4.556, 4.556], "ionisation_energy_eV": 6.732, "electron_affinity_eV": 4.278}, "values": {"electron_barrier_eV": 1.482, "hole_barrier_eV": 0.972, "work_function_of_slab_underside_eV": 3.384, "vacuum_level_change_on_adding_sheet_eV": 1.616, "rigid_work_of_separation_J_per_m2": 3.278, "spacing_between_outer_planes_A": 2.336}, "cells": [{"contact_thickness": "4 planes", "contact_strains": [-0.0131, -0.0131], "area_A2": 215.69, "weight": 0.5, "values": {"electron_barrier_eV": 1.626, "hole_barrier_eV": 0.828, "work_function_of_slab_underside_eV": 3.379, "vacuum_level_change_on_adding_sheet_eV": 1.72, "rigid_work_of_separation_J_per_m2": 3.379, "spacing_between_outer_planes_A": 2.336}, "largest_force_eV_per_A": 0.037, "structure_from_learned_potential": {"cell_A": [[0.0, 15.782, 0.0], [-13.667, -7.891, 0.0], [0.0, 0.0, 31.279]], "symbols": ["I", "Pb", "I", "I", "Pb", "I", "I", "Pb", "I", "I", "Pb", "I", "I", "Pb", "I", "I", "Pb", "I", "I", "Pb", "I", "I", "Pb", "I", "I", "Pb", "I", "I", "Pb", "I", "I", "Pb", "I", "I", "Pb", "I", "Y", "Y", "Y", "Y", "Y", "Y", "Y", "Y", "Y", "Y", "Y", "Y", "Y", "Y", "Y", "Y", "Y", "Y", "Y", "Y", "Y", "Y", "Y", "Y", "Y", "Y", "Y", "Y", "Y", "Y", "Y", "Y", "Y", "Y", "Y", "Y", "Y", "Y", "Y", "Y", "Y", "Y", "Y", "Y", "Y", "Y", "Y", "Y", "Y", "Y", "Y", "Y", "Y", "Y", "Y", "Y", "Y", "Y", "Y", "Y", "Y", "Y", "Y", "Y", "Y", "Y", "Y", "Y", "Y", "Y", "Y", "Y", "Y", "Y", "Y", "Y"], "positions_A": [[-13.183, 5.123, 23.756], [-12.922, 8.386, 20.925], [-11.582, 7.032, 17.853], [-7.629, 5.921, 23.127], [-9.622, 7.772, 21.387], [-6.661, 6.833, 17.826], [-10.696, 9.237, 23.852], [-11.005, 10.98, 21.326], [-10.216, 10.466, 17.767], [-13.078, 12.715, 22.834], [-13.399, 17.198, 21.656], [-12.542, 15.522, 17.787], [-7.057, 10.129, 20.122], [-6.321, 12.536, 18.454], [-3.396, 11.132, 17.832], [-9.024, 14.162, 17.919], [-8.002, 17.49, 20.663], [-5.606, 16.089, 17.869], [-10.018, 18.337, 22.605], [-11.558, 21.074, 21.188], [-9.174, 19.497, 17.831], [-1.271, 9.112, 24.279], [-0.842, 12.278, 21.097], [0.464, 11.426, 17.816], [-4.065, 13.822, 21.306], [-2.922, 16.538, 21.019], [-1.791, 14.882, 17.828], [-5.556, 17.765, 22.597], [-6.398, 20.194, 20.84], [-4.136, 19.485, 17.869], [-1.415, 16.698, 23.514], [-0.81, 22.277, 20.649], [-0.302, 19.617, 17.829], [-3.572, 21.999, 21.861], [-2.976, 25.056, 21.809], [-2.716, 23.071, 17.806], [-12.179, -4.586, 15.407], [-8.527, -4.054, 15.551], [-10.826, -1.232, 15.383], [-12.974, 1.654, 15.387], [-7.196, -0.868, 15.479], [-9.354, 2.051, 15.307], [-11.473, 4.92, 15.564], [-3.653, -0.393, 15.432], [-5.739, 2.45, 15.511], [-7.925, 5.368, 15.414], [-10.056, 8.337, 15.468], [0.044, -0.039, 15.474], [-2.167, 2.937, 15.485], [-4.371, 5.838, 15.568], [-6.478, 8.754, 15.434], [-0.725, 6.209, 15.578], [-2.884, 9.164, 15.401], [-5.063, 12.041, 15.344], [-1.477, 12.5, 15.618], [-12.468, -2.492, 12.669], [-8.872, -2.076, 12.669], [-11.03, 0.831, 12.669], [-13.188, 3.738, 12.669], [-7.433, 1.246, 12.669], [-9.591, 4.153, 12.669], [-11.749, 7.06, 12.669], [-3.836, 1.661, 12.669], [-5.994, 4.568, 12.669], [-8.152, 7.475, 12.669], [-10.31, -5.399, 12.669], [-0.24, 2.076, 12.669], [-2.398, 4.984, 12.669], [-4.556, 7.891, 12.669], [-6.714, 10.798, 12.669], [-0.959, 8.306, 12.669], [-3.117, 11.213, 12.669], [-5.275, -1.661, 12.669], [-1.678, 14.536, 12.669], [-12.228, -4.568, 9.766], [-8.632, -4.153, 9.766], [-10.79, -1.246, 9.766], [-12.948, 1.661, 9.766], [-7.193, -0.831, 9.766], [-9.351, 2.076, 9.766], [-11.509, 4.984, 9.766], [-3.597, -0.415, 9.766], [-5.755, 2.492, 9.766], [-7.913, 5.399, 9.766], [-10.071, 8.306, 9.766], [0.0, 0.0, 9.766], [-2.158, 2.907, 9.766], [-4.316, 5.814, 9.766], [-6.474, 8.721, 9.766], [-0.719, 6.23, 9.766], [-2.877, 9.137, 9.766], [-5.035, 12.044, 9.766], [-1.439, 12.459, 9.766], [-12.468, -2.492, 7.0], [-8.872, -2.076, 7.0], [-11.03, 0.831, 7.0], [-13.188, 3.738, 7.0], [-7.433, 1.246, 7.0], [-9.591, 4.153, 7.0], [-11.749, 7.06, 7.0], [-3.836, 1.661, 7.0], [-5.994, 4.568, 7.0], [-8.152, 7.475, 7.0], [-10.31, -5.399, 7.0], [-0.24, 2.076, 7.0], [-2.398, 4.984, 7.0], [-4.556, 7.891, 7.0], [-6.714, 10.798, 7.0], [-0.959, 8.306, 7.0], [-3.117, 11.213, 7.0], [-5.275, -1.661, 7.0], [-1.678, 14.536, 7.0]]}, "structure_after_dft": {"cell_A": [[0.0, 15.782, 0.0], [-13.667, -7.891, 0.0], [0.0, 0.0, 31.279]], "symbols": ["I", "Pb", "I", "I", "Pb", "I", "I", "Pb", "I", "I", "Pb", "I", "I", "Pb", "I", "I", "Pb", "I", "I", "Pb", "I", "I", "Pb", "I", "I", "Pb", "I", "I", "Pb", "I", "I", "Pb", "I", "I", "Pb", "I", "Y", "Y", "Y", "Y", "Y", "Y", "Y", "Y", "Y", "Y", "Y", "Y", "Y", "Y", "Y", "Y", "Y", "Y", "Y", "Y", "Y", "Y", "Y", "Y", "Y", "Y", "Y", "Y", "Y", "Y", "Y", "Y", "Y", "Y", "Y", "Y", "Y", "Y", "Y", "Y", "Y", "Y", "Y", "Y", "Y", "Y", "Y", "Y", "Y", "Y", "Y", "Y", "Y", "Y", "Y", "Y", "Y", "Y", "Y", "Y", "Y", "Y", "Y", "Y", "Y", "Y", "Y", "Y", "Y", "Y", "Y", "Y", "Y", "Y", "Y", "Y"], "positions_A": [[-13.866, 4.932, 23.838], [-13.165, 8.888, 21.041], [-11.209, 6.834, 17.879], [-9.65, 6.973, 23.254], [-9.844, 8.862, 21.001], [-6.719, 6.802, 17.762], [-9.33, 11.629, 22.157], [-12.083, 11.914, 20.832], [-10.187, 10.492, 17.833], [-13.4, 13.146, 23.323], [-13.3, 17.242, 21.563], [-12.56, 15.415, 17.811], [-6.26, 9.531, 20.281], [-6.456, 11.964, 18.57], [-3.278, 11.229, 17.874], [-8.961, 14.182, 17.875], [-6.734, 17.03, 21.325], [-5.476, 15.737, 17.788], [-9.967, 18.937, 21.204], [-12.241, 21.267, 21.417], [-8.143, 18.967, 17.743], [-1.134, 8.931, 24.187], [-1.428, 11.941, 21.149], [0.679, 11.371, 17.821], [-3.753, 16.325, 21.336], [-1.801, 18.571, 22.372], [-1.609, 14.916, 17.864], [-6.618, 18.652, 23.861], [-7.019, 20.178, 21.298], [-4.152, 19.386, 17.793], [0.181, 16.897, 24.01], [-0.92, 22.301, 20.724], [-0.345, 19.49, 17.788], [-3.819, 21.304, 21.522], [-2.905, 24.984, 21.765], [-2.766, 23.042, 17.8], [-12.139, -4.612, 15.425], [-8.516, -4.043, 15.58], [-10.812, -1.277, 15.438], [-12.999, 1.611, 15.424], [-7.202, -0.889, 15.423], [-9.428, 1.999, 15.339], [-11.531, 4.933, 15.476], [-3.52, -0.41, 15.452], [-5.831, 2.402, 15.527], [-7.971, 5.337, 15.407], [-10.018, 8.355, 15.496], [0.135, -0.026, 15.515], [-2.191, 2.901, 15.458], [-4.404, 5.803, 15.552], [-6.477, 8.817, 15.494], [-0.75, 6.183, 15.566], [-2.912, 9.197, 15.451], [-5.027, 12.053, 15.405], [-1.394, 12.505, 15.629], [-12.468, -2.492, 12.655], [-8.872, -2.076, 12.655], [-11.03, 0.831, 12.655], [-13.188, 3.738, 12.655], [-7.433, 1.246, 12.655], [-9.591, 4.153, 12.655], [-11.749, 7.06, 12.655], [-3.836, 1.661, 12.655], [-5.994, 4.568, 12.655], [-8.152, 7.475, 12.655], [-10.31, -5.399, 12.655], [-0.24, 2.076, 12.655], [-2.398, 4.984, 12.655], [-4.556, 7.891, 12.655], [-6.714, 10.798, 12.655], [-0.959, 8.306, 12.655], [-3.117, 11.213, 12.655], [-5.275, -1.661, 12.655], [-1.678, 14.536, 12.655], [-12.228, -4.568, 9.763], [-8.632, -4.153, 9.763], [-10.79, -1.246, 9.763], [-12.948, 1.661, 9.763], [-7.193, -0.831, 9.763], [-9.351, 2.076, 9.763], [-11.509, 4.984, 9.763], [-3.597, -0.415, 9.763], [-5.755, 2.492, 9.763], [-7.913, 5.399, 9.763], [-10.071, 8.306, 9.763], [0.0, 0.0, 9.763], [-2.158, 2.907, 9.763], [-4.316, 5.814, 9.763], [-6.474, 8.721, 9.763], [-0.719, 6.23, 9.763], [-2.877, 9.137, 9.763], [-5.035, 12.044, 9.763], [-1.439, 12.459, 9.763], [-12.468, -2.492, 6.94], [-8.872, -2.076, 6.94], [-11.03, 0.831, 6.94], [-13.188, 3.738, 6.94], [-7.433, 1.246, 6.94], [-9.591, 4.153, 6.94], [-11.749, 7.06, 6.94], [-3.836, 1.661, 6.94], [-5.994, 4.568, 6.94], [-8.152, 7.475, 6.94], [-10.31, -5.399, 6.94], [-0.24, 2.076, 6.94], [-2.398, 4.984, 6.94], [-4.556, 7.891, 6.94], [-6.714, 10.798, 6.94], [-0.959, 8.306, 6.94], [-3.117, 11.213, 6.94], [-5.275, -1.661, 6.94], [-1.678, 14.536, 6.94]]}}, {"contact_thickness": "5 planes", "contact_strains": [-0.0131, -0.0131], "area_A2": 215.69, "weight": 0.5, "values": {"electron_barrier_eV": 1.338, "hole_barrier_eV": 1.116, "work_function_of_slab_underside_eV": 3.39, "vacuum_level_change_on_adding_sheet_eV": 1.512, "rigid_work_of_separation_J_per_m2": 3.177, "spacing_between_outer_planes_A": 2.336}, "largest_force_eV_per_A": 0.09, "structure_from_learned_potential": {"cell_A": [[0.0, 15.782, 0.0], [-13.667, -7.891, 0.0], [0.0, 0.0, 34.17]], "symbols": ["I", "Pb", "I", "I", "Pb", "I", "I", "Pb", "I", "I", "Pb", "I", "I", "Pb", "I", "I", "Pb", "I", "I", "Pb", "I", "I", "Pb", "I", "I", "Pb", "I", "I", "Pb", "I", "I", "Pb", "I", "I", "Pb", "I", "Y", "Y", "Y", "Y", "Y", "Y", "Y", "Y", "Y", "Y", "Y", "Y", "Y", "Y", "Y", "Y", "Y", "Y", "Y", "Y", "Y", "Y", "Y", "Y", "Y", "Y", "Y", "Y", "Y", "Y", "Y", "Y", "Y", "Y", "Y", "Y", "Y", "Y", "Y", "Y", "Y", "Y", "Y", "Y", "Y", "Y", "Y", "Y", "Y", "Y", "Y", "Y", "Y", "Y", "Y", "Y", "Y", "Y", "Y", "Y", "Y", "Y", "Y", "Y", "Y", "Y", "Y", "Y", "Y", "Y", "Y", "Y", "Y", "Y", "Y", "Y", "Y", "Y", "Y", "Y", "Y", "Y", "Y", "Y", "Y", "Y", "Y", "Y", "Y", "Y", "Y", "Y", "Y", "Y", "Y"], "positions_A": [[-10.31, 8.914, 25.369], [-11.779, 10.991, 23.83], [-8.759, 9.839, 20.671], [-6.383, 10.532, 27.17], [-6.243, 11.077, 24.143], [-4.793, 10.145, 20.696], [-9.032, 12.962, 23.207], [-8.662, 15.46, 21.431], [-5.566, 14.038, 20.713], [-11.14, 16.631, 22.946], [-11.166, 19.508, 21.998], [-7.809, 18.838, 20.637], [-2.798, 12.958, 26.588], [-3.538, 15.554, 24.962], [-1.672, 14.34, 20.736], [-6.524, 16.965, 24.321], [-6.035, 19.778, 23.515], [-3.974, 17.833, 20.728], [-8.812, 20.842, 24.029], [-7.162, 24.13, 25.24], [-6.385, 22.368, 20.708], [0.345, 12.486, 23.846], [-1.061, 17.438, 24.185], [2.315, 14.827, 20.696], [-2.063, 17.222, 27.079], [-1.83, 20.516, 24.397], [-0.145, 17.948, 20.702], [-4.546, 20.721, 25.992], [-3.809, 24.779, 24.083], [-2.525, 22.425, 20.687], [0.82, 20.716, 26.023], [-1.004, 23.557, 24.013], [1.33, 21.441, 20.68], [-2.197, 24.312, 26.687], [-3.164, 27.893, 23.712], [-0.94, 26.12, 20.697], [-12.215, -4.498, 18.369], [-8.616, -4.103, 18.276], [-10.687, -1.202, 18.339], [-12.924, 1.673, 18.299], [-7.228, -0.826, 18.258], [-9.4, 2.028, 18.275], [-11.496, 4.962, 18.298], [-3.617, -0.385, 18.513], [-5.789, 2.504, 18.278], [-7.914, 5.347, 18.352], [-10.054, 8.329, 18.267], [0.051, -0.038, 18.474], [-2.132, 2.874, 18.339], [-4.372, 5.839, 18.337], [-6.514, 8.761, 18.439], [-0.667, 6.206, 18.287], [-2.851, 9.082, 18.449], [-5.017, 12.078, 18.3], [-1.423, 12.427, 18.338], [-12.468, -2.492, 15.545], [-8.872, -2.076, 15.545], [-11.03, 0.831, 15.545], [-13.188, 3.738, 15.545], [-7.433, 1.246, 15.545], [-9.591, 4.153, 15.545], [-11.749, 7.06, 15.545], [-3.836, 1.661, 15.545], [-5.994, 4.568, 15.545], [-8.152, 7.475, 15.545], [-10.31, -5.399, 15.545], [-0.24, 2.076, 15.545], [-2.398, 4.984, 15.545], [-4.556, 7.891, 15.545], [-6.714, 10.798, 15.545], [-0.959, 8.306, 15.545], [-3.117, 11.213, 15.545], [-5.275, -1.661, 15.545], [-1.678, 14.536, 15.545], [-12.228, -4.568, 12.65], [-8.632, -4.153, 12.65], [-10.79, -1.246, 12.65], [-12.948, 1.661, 12.65], [-7.193, -0.831, 12.65], [-9.351, 2.076, 12.65], [-11.509, 4.984, 12.65], [-3.597, -0.415, 12.65], [-5.755, 2.492, 12.65], [-7.913, 5.399, 12.65], [-10.071, 8.306, 12.65], [0.0, 0.0, 12.65], [-2.158, 2.907, 12.65], [-4.316, 5.814, 12.65], [-6.474, 8.721, 12.65], [-0.719, 6.23, 12.65], [-2.877, 9.137, 12.65], [-5.035, 12.044, 12.65], [-1.439, 12.459, 12.65], [-12.468, -2.492, 9.761], [-8.872, -2.076, 9.761], [-11.03, 0.831, 9.761], [-13.188, 3.738, 9.761], [-7.433, 1.246, 9.761], [-9.591, 4.153, 9.761], [-11.749, 7.06, 9.761], [-3.836, 1.661, 9.761], [-5.994, 4.568, 9.761], [-8.152, 7.475, 9.761], [-10.31, -5.399, 9.761], [-0.24, 2.076, 9.761], [-2.398, 4.984, 9.761], [-4.556, 7.891, 9.761], [-6.714, 10.798, 9.761], [-0.959, 8.306, 9.761], [-3.117, 11.213, 9.761], [-5.275, -1.661, 9.761], [-1.678, 14.536, 9.761], [-12.228, -4.568, 7.0], [-8.632, -4.153, 7.0], [-10.79, -1.246, 7.0], [-12.948, 1.661, 7.0], [-7.193, -0.831, 7.0], [-9.351, 2.076, 7.0], [-11.509, 4.984, 7.0], [-3.597, -0.415, 7.0], [-5.755, 2.492, 7.0], [-7.913, 5.399, 7.0], [-10.071, 8.306, 7.0], [0.0, 0.0, 7.0], [-2.158, 2.907, 7.0], [-4.316, 5.814, 7.0], [-6.474, 8.721, 7.0], [-0.719, 6.23, 7.0], [-2.877, 9.137, 7.0], [-5.035, 12.044, 7.0], [-1.439, 12.459, 7.0]]}, "structure_after_dft": {"cell_A": [[0.0, 15.782, 0.0], [-13.667, -7.891, 0.0], [0.0, 0.0, 34.17]], "symbols": ["I", "Pb", "I", "I", "Pb", "I", "I", "Pb", "I", "I", "Pb", "I", "I", "Pb", "I", "I", "Pb", "I", "I", "Pb", "I", "I", "Pb", "I", "I", "Pb", "I", "I", "Pb", "I", "I", "Pb", "I", "I", "Pb", "I", "Y", "Y", "Y", "Y", "Y", "Y", "Y", "Y", "Y", "Y", "Y", "Y", "Y", "Y", "Y", "Y", "Y", "Y", "Y", "Y", "Y", "Y", "Y", "Y", "Y", "Y", "Y", "Y", "Y", "Y", "Y", "Y", "Y", "Y", "Y", "Y", "Y", "Y", "Y", "Y", "Y", "Y", "Y", "Y", "Y", "Y", "Y", "Y", "Y", "Y", "Y", "Y", "Y", "Y", "Y", "Y", "Y", "Y", "Y", "Y", "Y", "Y", "Y", "Y", "Y", "Y", "Y", "Y", "Y", "Y", "Y", "Y", "Y", "Y", "Y", "Y", "Y", "Y", "Y", "Y", "Y", "Y", "Y", "Y", "Y", "Y", "Y", "Y", "Y", "Y", "Y", "Y", "Y", "Y", "Y"], "positions_A": [[-10.674, 8.604, 24.765], [-11.923, 11.244, 23.802], [-8.909, 9.985, 20.737], [-7.013, 11.068, 26.797], [-6.553, 10.758, 23.867], [-4.849, 10.076, 20.666], [-9.189, 13.238, 23.395], [-8.377, 15.205, 21.346], [-5.453, 13.954, 20.735], [-11.162, 16.696, 21.06], [-10.704, 19.765, 21.669], [-7.597, 18.822, 20.753], [-3.26, 13.134, 26.184], [-2.896, 15.605, 24.375], [-1.629, 14.269, 20.734], [-5.667, 16.852, 24.71], [-4.69, 19.595, 23.784], [-3.953, 17.696, 20.704], [-7.521, 20.985, 24.253], [-7.618, 24.033, 25.525], [-6.434, 22.427, 20.693], [0.582, 12.237, 23.535], [-1.419, 18.608, 23.793], [2.315, 14.903, 20.718], [-1.6, 17.147, 26.562], [-1.367, 21.721, 24.394], [-0.153, 17.846, 20.684], [-3.654, 20.936, 26.29], [-4.264, 24.266, 24.232], [-2.523, 22.295, 20.766], [1.052, 20.952, 26.154], [-1.192, 25.092, 24.422], [1.321, 21.163, 20.728], [-2.881, 24.839, 26.919], [-3.54, 27.4, 23.543], [-1.086, 26.082, 20.671], [-12.214, -4.542, 18.379], [-8.624, -4.019, 18.342], [-10.683, -1.135, 18.527], [-12.874, 1.702, 18.394], [-7.187, -0.836, 18.266], [-9.442, 2.108, 18.455], [-11.5, 4.997, 18.309], [-3.595, -0.413, 18.496], [-5.763, 2.488, 18.302], [-7.935, 5.308, 18.398], [-10.073, 8.38, 18.315], [0.024, -0.054, 18.452], [-2.124, 2.862, 18.378], [-4.372, 5.822, 18.379], [-6.537, 8.755, 18.398], [-0.638, 6.171, 18.354], [-2.866, 9.074, 18.41], [-5.022, 12.064, 18.318], [-1.439, 12.402, 18.349], [-12.468, -2.492, 15.567], [-8.872, -2.076, 15.567], [-11.03, 0.831, 15.567], [-13.188, 3.738, 15.567], [-7.433, 1.246, 15.567], [-9.591, 4.153, 15.567], [-11.749, 7.06, 15.567], [-3.836, 1.661, 15.567], [-5.994, 4.568, 15.567], [-8.152, 7.475, 15.567], [-10.31, -5.399, 15.567], [-0.24, 2.076, 15.567], [-2.398, 4.984, 15.567], [-4.556, 7.891, 15.567], [-6.714, 10.798, 15.567], [-0.959, 8.306, 15.567], [-3.117, 11.213, 15.567], [-5.275, -1.661, 15.567], [-1.678, 14.536, 15.567], [-12.228, -4.568, 12.692], [-8.632, -4.153, 12.692], [-10.79, -1.246, 12.692], [-12.948, 1.661, 12.692], [-7.193, -0.831, 12.692], [-9.351, 2.076, 12.692], [-11.509, 4.984, 12.692], [-3.597, -0.415, 12.692], [-5.755, 2.492, 12.692], [-7.913, 5.399, 12.692], [-10.071, 8.306, 12.692], [0.0, 0.0, 12.692], [-2.158, 2.907, 12.692], [-4.316, 5.814, 12.692], [-6.474, 8.721, 12.692], [-0.719, 6.23, 12.692], [-2.877, 9.137, 12.692], [-5.035, 12.044, 12.692], [-1.439, 12.459, 12.692], [-12.468, -2.492, 9.815], [-8.872, -2.076, 9.815], [-11.03, 0.831, 9.815], [-13.188, 3.738, 9.815], [-7.433, 1.246, 9.815], [-9.591, 4.153, 9.815], [-11.749, 7.06, 9.815], [-3.836, 1.661, 9.815], [-5.994, 4.568, 9.815], [-8.152, 7.475, 9.815], [-10.31, -5.399, 9.815], [-0.24, 2.076, 9.815], [-2.398, 4.984, 9.815], [-4.556, 7.891, 9.815], [-6.714, 10.798, 9.815], [-0.959, 8.306, 9.815], [-3.117, 11.213, 9.815], [-5.275, -1.661, 9.815], [-1.678, 14.536, 9.815], [-12.228, -4.568, 7.003], [-8.632, -4.153, 7.003], [-10.79, -1.246, 7.003], [-12.948, 1.661, 7.003], [-7.193, -0.831, 7.003], [-9.351, 2.076, 7.003], [-11.509, 4.984, 7.003], [-3.597, -0.415, 7.003], [-5.755, 2.492, 7.003], [-7.913, 5.399, 7.003], [-10.071, 8.306, 7.003], [0.0, 0.0, 7.003], [-2.158, 2.907, 7.003], [-4.316, 5.814, 7.003], [-6.474, 8.721, 7.003], [-0.719, 6.23, 7.003], [-2.877, 9.137, 7.003], [-5.035, 12.044, 7.003], [-1.439, 12.459, 7.003]]}}], "notes_on_the_results": {"notes": ["a bond in the sheet has changed by over 10%, so the barriers only say where the free sheet's edges would lie"]}, "run_times": ["starting structure from the learned potential PET-MAD, 2 runs (112 to 131 atoms): 118 to 132 s each on 16 vCPUs (AMD EPYC).", "r²SCAN+rVV10 relaxation in our DFT code, 5 runs (112 to 131 atoms): 425 to 5,749 s each on 60 vCPUs (AMD EPYC, Intel Xeon).", "r²SCAN+rVV10 single point in our DFT code, 2 runs (112 to 131 atoms): 214 to 315 s each on 60 vCPUs (AMD EPYC, Intel Xeon).", "r²SCAN+rVV10 single points on the whole and its two parts in our DFT code, 2 runs (112 to 131 atoms): 606 to 631 s each on 60 vCPUs (AMD EPYC, Intel Xeon).", "HSE06 run on the free sheet of PbI₂ for its spin–orbit shifts, without the coupling, started from r²SCAN, in our DFT code (3 atoms): 760 s on 16 vCPUs (Intel Xeon).", "HSE06 run on the free sheet of PbI₂ for its spin–orbit shifts, with the coupling, started from r²SCAN, in our DFT code (3 atoms): 3,174 s on 16 vCPUs (Intel Xeon)."]}